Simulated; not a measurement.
{"formula": "LuPo", "space_group": "Fm-3m", "property": "relaxed structure and formation energy", "method": {"name": "r²SCAN+rVV10", "program": "our DFT code", "known_error": "On compounds with a large volume per atom in our tests, it missed measured formation enthalpies by 0.06 eV per atom and volumes by 1.7% on average."}, "notes": ["A learned potential took the relaxation's first steps, and DFT finished it. No distortion of lower symmetry was looked for, except any that an order of spins or orbitals brings, so the crystal may be unstable against one.", "The values with spin–orbit coupling rest on a further run, with no atom moved. All the others leave it out. In our tests on six compounds, our DFT code and VASP differed by 0.01 eV per atom on average in the coupling's effect on the formation energy.", "The hull is built from a list of measured and predicted phases of these elements, in the same method. Most of those were relaxed by a learned potential and then loosely by DFT, which in a few left the potential's cell as it was.", "Without spin–orbit coupling, which lowers free atoms of Tl, Pb, Bi and Po, the cohesive energy is too high.", "The density takes Po's mass number as 209.", "The states at the Fermi level are averaged over about 0.1 eV.", "A real form can lie above another if it is made at high pressure or temperature. DFT can also misrank two forms, as r²SCAN puts rutile above anatase, and hcp Co above bcc.", "Nearly all the compounds of Po from which the hull is built are copies of like elements' compounds, so a missing competing phase is likelier than usual.", "Polonium has no stable isotope, so this crystal is radioactive."], "caution": "Some of these results are doubtful; see the notes after them.", "values": {"formation_energy_eV_per_atom": -0.828, "energy_above_hull_meV_per_atom": 173, "cohesive_energy_eV_per_atom": 4.34, "band_gap_eV": 0.0, "states_at_fermi_level_per_eV_per_atom": 0.67, "unenhanced_sommerfeld_coefficient_mJ_per_K2_per_mol_of_atoms": 1.57, "density_g_per_cm3": 10.85, "volume_Å3_per_atom": 29.38, "magnetic_order": "none", "formation_energy_with_spin_orbit_eV_per_atom": -0.705, "band_gap_with_spin_orbit_eV": 0.0, "states_at_fermi_level_with_spin_orbit_per_eV_per_atom": 0.66, "dimensions_of_bonding": 3, "is_polar": false, "nearest_neighbours_Å": {"Lu–Po": 3.09}, "neighbours": {"Lu": "6 Po at 3.09 Å [octahedron]", "Po": "6 Lu at 3.09 Å [octahedron]"}, "lowest_mixture_of_other_formulas": [{"formula": "Lu2Po3", "space_group": "Fddd", "share_of_atoms": 0.833, "formation_energy_eV_per_atom": -1.201, "structure_is_by_analogy": true}, {"formula": "Lu", "share_of_atoms": 0.167}], "energy_above_that_mixture_meV_per_atom": 173}, "measured": ["Measured at an unlisted temperature: a = 6.159 Å (Kershner et al., Journal of Inorganic and Nuclear Chemistry 28, 1581, 1966; COD 4031181). The relaxed volume is 0.6% larger.", "Measured: volume 29.20 Å³/atom (diffraction)."], "structure": {"cell": {"a": 6.171}, "sites": [["Lu", "4a", 0, 0, 0], ["Po", "4b", 0.5, 0.5, 0.5]], "relaxed_in": "r²SCAN+rVV10", "before_relaxation": {"source": "a measured one from the Crystallography Open Database", "space_group": "Fm-3m", "cell": {"a": 6.159}, "sites": [["Lu", "4a", 0, 0, 0], ["Po", "4b", 0.5, 0.5, 0.5]]}}, "notes_on_the_results": {"notes": ["In a separate calculation of its elastic constants at 0 K, a strain lowered the structure's energy, so it came out mechanically unstable. These values are for it undistorted.", "The formation energy is relative to hcp Lu (ferromagnetic in r²SCAN+rVV10, unlike the real metal; the moments lower that metal by about 25 meV per Lu atom) and simple cubic Po.", "Another structure of this formula, one built by analogy with a form of LuTe, in space group P-6m2, lies 114 meV per atom below the crystal. That structure has a formation energy of −0.941 eV per atom and 29.6 Å³ per atom, and is listed with 2 atoms in its primitive cell. On its own mesh of k-points, that structure's gap is zero in r²SCAN+rVV10 (a full calculation may find another magnetic order, and a gap that differs by about 1 eV).", "The relaxed crystal is itself among the listed phases, and the Materials Project or the COD lists a sample in its space group.", "No lower state came from starting with parallel or opposed spins."]}, "run_times": {"relaxation_and_ground_state": ["Our DFT code, r²SCAN+rVV10 single point, 7 runs: from 5 s (2 atoms, 1,024 k-points, light settings) to 31 s (4 atoms, 512 k-points, spin-polarised, light settings) on 4 vCPUs (AMD EPYC), summing to 1.8 min.", "Our DFT code, r²SCAN+rVV10 relaxation, 2 runs (2 atoms): 31 s (15×15×15 k-mesh, 4 steps) and 34 s (12×12×12 k-mesh, 6 steps) on 4 vCPUs (AMD EPYC).", "Our DFT code, r²SCAN+rVV10 single point with band energies (2 atoms, 9×9×9 k-mesh, bands at 132 k-points): 7 s on 4 vCPUs (AMD EPYC).", "Our DFT code, r²SCAN+rVV10 single point with density of states (2 atoms, 13×13×13 k-mesh): 9 s on 4 vCPUs (AMD EPYC).", "Our DFT code, r²SCAN+rVV10+SOC single point with density of states (2 atoms, 13×13×13 k-mesh): 40 s on 4 vCPUs (AMD EPYC).", "Together these used 15 vCPU-minutes."]}}